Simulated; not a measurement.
{"film": "amorphous InGaZnO₄ of low density (5.24 g/cm³)", "defect": "two H in an oxygen vacancy", "method": "Plane-wave PAW DFT in VASP 6.6.1, with the potentials In_d, Ga_d_GW, Zn, O and H, at 450 eV, in a periodic amorphous cell of about 72 metal atoms, made self-consistent at the one k-point (¼, ¼, ¼). Each run begins with a rough one in PBEsol, which in a charged cell gives a BRMIX warning, as it starts from neutral atoms. Every run is a single point at a structure that r²SCAN relaxed in our DFT code, in a cell that a learned potential had quenched. A defect's structure is a minimum from a search about one site. It needn't be the lowest there, nor its charge the stable one. The cell has one defect for about 100 O, and a uniform background cancels any charge. Its O are matched to the perfect film's by the least movement, which also names any vacant site, and a distance from the defect is from the nearest of that site and its H. r²SCAN and LAK are meta-GGAs, and HSE06 is a screened hybrid. A quadrupole coupling, as NMR sees it, is C_Q = eQV_zz/h, where V_zz is the largest principal value in size of the electric field gradient at the nucleus, with the atoms at rest and no spin. η is that tensor's asymmetry, from 0 to 1, and near 1 the sign of C_Q means little. Q is 2.85783 for ²H, −25.58 for ¹⁷O, 772 for ¹¹⁵In, 107 for ⁷¹Ga and 122 for ⁶⁷Zn, in mb (Pyykkö, Mol. Phys. 116, 1328, 2018), the last good to 8%. The cores are frozen, so their polarisation is left out. The atoms described are any H, any hydroxyl's O, the nearest metal to any H on metal and, where electrons are trapped, the nearby metal or pair of metals whose spheres gain most s electrons in r²SCAN. Beside an H, those must also match the metals that hold the electrons in our DFT code. If that leaves no O or no metal, the most changed one is added, which is that within 4 Å whose 1s level the defect moves most, up or down. In, Ga and Zn count as bonded to O within 2.65, 2.35 and 2.5 Å, and to H within 2.45, 2.2 and 2.25, and H to O within 1.3.", "film's_making": "The film is modelled by 8 cubic, periodic and stoichiometric cells of 168 atoms, with no surface and no hydrogen of their own. A learned potential cooled each from a melt, at 10 K/ps from 1,900 to 700 K, in a swollen box that it then released, which left it less dense, with wider voids. r²SCAN relaxed the cells to zero pressure, though a cube keeps a shear stress of about 1 GPa, and aged them: it put a vacancy (neutral, and +2) or a proton at each O, or a hydride beside each metal atom, relaxed, undid that and relaxed again, and kept any form that was over 0.04 eV lower with no O–O or metal–metal bond. A wider search can still find lower ones. A sputtered or ALD film isn't made so, and its structure may differ.", "known_errors": "Against PySCF's r²SCAN with all electrons in 11 small molecules, the gradients at In, Ga and Zn were on average 10 to 12% too small with the usual potentials, and 2 to 4% with semicore ones, which free the next s and p shells. With either they were about 4% too small at O, and 3% too large at H. In four cells of amorphous InGaZnO₄, semicore potentials raised In's by 10%, Ga's by 9% and Zn's by 4%. No value here is corrected for that. In five defects' cells with the usual potentials, a cutoff of 600 eV or four k-points moved an element's in r²SCAN by under 1% on average. No larger cell was tried, and no second code has repeated a film.", "lab_check": "Against seven measured couplings of Zn, Ga and O in crystalline oxides and hydroxides, r²SCAN's median miss was 20%, which misses our bar of 15%, LAK's 20% and HSE06's 18%. r²SCAN's were 20 to 26% too small at three Ga, 43% at the one Zn, and up to 17% too large at three O. With semicore potentials, which we tried afterwards, its median miss was 18%. We found none at In or H, or in a film.", "series": "Quadrupole couplings: pairs of H in oxygen vacancies in amorphous InGaZnO₄ of low density (5.24 g/cm³)", "cell": {"name": "cell 8, site 75", "atoms_with_no_defect": "In24 Ga24 Zn24 O96", "side_Å": 13.34, "film's_density_g/cm³": 5.24}, "charge": "+2", "hydrogen_is": "one H on metal and a hydroxyl", "metals_about_the_vacant_site_in_the_perfect_film": "Ga2Zn", "atoms_within_4_Å_of_the_defect_or_described_below,_by_their_numbers_in_this_cell,_xyz_in_Å": "the vacant site: -0.22 -0.03 0.15; H 167: 0.00 0.00 0.00; H 168: -1.66 1.64 0.16; O 137: -1.67 2.60 0.03; Ga 25: 1.24 -0.23 1.05; Ga 28: -0.92 -0.71 -1.50; Ga 42: -1.97 3.56 1.62; O 162: -2.57 -0.40 -0.82; Zn 51: -2.34 3.10 -1.75; O 75: 2.25 -1.51 0.12; O 138: -0.25 0.29 -2.82; O 108: 0.87 -0.71 2.75; O 150: -0.44 -2.46 -1.60; O 157: 2.46 1.16 1.27; Ga 31: -4.12 0.61 -1.31; O 159: -3.22 2.71 2.62; O 79: -3.82 1.98 -2.39; O 87: -5.06 1.18 0.25; Zn 71: -4.51 1.35 2.07; O 142: -0.53 3.85 2.75; O 145: -3.47 -0.05 2.86; In 2: 1.79 0.29 -3.27; O 131: -2.54 5.20 1.04; Ga 30: 1.31 -3.08 -1.91; Zn 58: 3.62 -0.95 -1.20; O 106: 3.34 0.72 -1.98; O 110: -1.14 3.73 -3.18", "nuclei": [{"nucleus": "²H of atom 167", "is": "an H on metal", "neighbours_(and_how_many_O_each_metal_has)": "Ga at 1.64 Å (3 O), Ga at 1.90 Å (3 O); nearest O at 2.71 and 2.73 Å", "C_Q_MHz": {"r²SCAN": 0.078, "LAK": 0.081, "HSE06": 0.081}, "η": {"r²SCAN": 0.15, "LAK": 0.15, "HSE06": 0.15}}, {"nucleus": "²H of atom 168", "is": "a hydroxyl's H", "neighbours_(and_how_many_O_each_metal_has)": "nearest O at 0.966 and 2.44 Å; its O has Ga at 1.89 Å (4 O), Zn at 1.97 Å (4 O)", "C_Q_MHz": {"r²SCAN": 0.295, "LAK": 0.297, "HSE06": 0.297}, "η": {"r²SCAN": 0.08, "LAK": 0.08, "HSE06": 0.08}}, {"nucleus": "¹⁷O of atom 137", "is": "a hydroxyl's O", "neighbours_(and_how_many_O_each_metal_has)": "Ga at 1.89 Å (4 O), Zn at 1.97 Å (4 O); H at 0.966 Å", "from_the_defect_Å": 0.97, "in_the_perfect_film": "Ga at 1.83 Å (4 O), Zn at 1.93 Å (4 O), Zn at 1.95 Å (4 O)", "moved_from_there_Å": 0.53, "in_the_perfect_film_in_r²SCAN": {"C_Q_MHz": 5.72, "η": 0.6}, "C_Q_MHz": {"r²SCAN": 7.7, "LAK": 7.45, "HSE06": 7.81}, "η": {"r²SCAN": 0.75, "LAK": 0.85, "HSE06": 0.74}}, {"nucleus": "⁷¹Ga of atom 25", "is": "the nearest metal to an H on metal", "neighbours": "O at 1.80, 1.86 and 1.88 Å; H at 1.64 Å; nearest metal Zn at 2.98 Å", "from_the_defect_Å": 1.64, "in_the_perfect_film": "O at 1.80, 1.81, 1.88 and 1.88 Å; nearest metal Zn at 3.06 Å", "moved_from_there_Å": 0.09, "in_the_perfect_film_in_r²SCAN": {"C_Q_MHz": 16.7, "η": 0.95}, "C_Q_MHz": {"r²SCAN": 13.5, "LAK": 13.4, "HSE06": 14.1}, "η": {"r²SCAN": 0.91, "LAK": 0.92, "HSE06": 0.93}}], "other_atoms_within_4_Å": {"columns": "the atom (and its neighbours), its distance from the defect in Å, C_Q in MHz in the perfect film in r²SCAN, the same here in r²SCAN, LAK and HSE06, and η here in r²SCAN", "rows": ["Ga 28 (3 O and 1 H, was 4 O) 1.90 16.1 39.1 39.3 41.1 0.15", "Ga 42 (4 O) 2.43 -13.9 9.3 9.5 9.8 0.27", "O 162 (Ga2Zn, was Ga2Zn2) 2.44 -2.88 -4.41 -4.07 -4.65 0.90", "Zn 51 (4 O) 2.50 -16.8 15.5 15.6 15.7 0.32", "O 75 (Ga2Zn) 2.71 4.67 4.64 4.41 4.76 0.80", "O 138 (InGaZn) 2.85 5.20 5.24 4.76 5.49 0.55", "O 108 (GaZn2) 2.90 -4.33 -4.97 -4.67 -5.13 0.76", "O 150 (InGa2) 2.97 5.10 4.87 4.39 5.12 0.69", "O 157 (Ga2Zn) 3.00 4.52 4.71 4.45 4.81 0.49", "Ga 31 (4 O) 3.04 -31.5 -31.5 -31.4 -33.0 0.39", "O 159 (InGaZn, was InGa2) 3.10 6.13 -3.87 -3.61 -4.07 0.77", "O 79 (GaZn2) 3.36 3.87 4.18 3.91 4.29 0.67", "O 87 (In2GaZn, was In2Ga) 3.43 3.41 -2.59 -2.43 -2.70 0.49", "Zn 71 (4 O) 3.43 20.9 22.9 23.2 23.4 0.58", "O 142 (Ga2Zn) 3.58 4.94 4.93 4.54 5.12 0.52", "O 145 (Ga2Zn) 3.65 6.11 -4.31 -3.99 -4.50 0.97", "In 2 (5 O) 3.74 142 141 140 149 0.22", "O 131 (In2Ga) 3.77 4.91 4.77 4.35 5.01 0.23", "Ga 30 (4 O) 3.85 -6.8 -7.8 -8.0 -8.2 0.33", "Zn 58 (4 O) 3.93 26.8 27.0 27.5 27.5 0.73", "O 106 (In2Zn) 3.95 5.48 5.37 4.84 5.67 0.83", "O 110 (InZn3) 3.98 -1.91 -1.86 -1.72 -1.91 0.40"]}, "run_times": ["r²SCAN ground state, with core levels and field gradients, in VASP, 2 runs (168 to 169 atoms): 573 to 1,024 s each on 16 vCPUs (AMD EPYC).", "LAK ground state, with core levels and field gradients, in VASP (169 atoms): 570 s on 16 vCPUs (AMD EPYC).", "HSE06 ground state, with core levels and field gradients, in VASP (169 atoms): 3,002 s on 16 vCPUs (AMD EPYC)."]}